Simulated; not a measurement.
{"formula": "C12H11ClN4O", "space_group": "P-1", "property": "electric field gradients and quadrupole couplings", "method": {"name": "r²SCAN+rVV10", "program": "dft", "known_error": "In our tests on 74 crystals, 83 quadrupole couplings of various elements lay typically 10% from the measured ones, and within 25% four times in five, though small ones can be far off."}, "notes": ["The gradients are for atoms at rest. Vzz is the tensor's principal value of largest size. A coupling is the size of eQVzz/h, for the isotope's tabulated quadrupole moment Q (Stone, IAEA, INDC(NDS)-0833, 2021). A site's number counts its element's sites in the structure's order.", "Our tests had no ²H, and no ¹⁴N in a molecule. Where water or a CH₃, NH₃ or NH₄ group turns, a measured coupling is an average, and can be far smaller.", "The remaining notes are on the crystal's structure and ground state.", "In a crystal of molecules, the gap in r²SCAN+rVV10 was typically 35 to 45% narrower than by G₀W₀ in our tests."], "structure": {"cell": {"a": 6.856, "b": 7.725, "c": 10.863, "alpha": 83.12, "beta": 80.72, "gamma": 85.86}, "sites": [["C", "2i", 0.0146, 0.1885, 0.2783], ["C", "2i", 0.0541, 0.2514, 0.3903], ["C", "2i", 0.164, 0.8936, 0.7062], ["C", "2i", 0.1548, 0.5762, 0.2227], ["C", "2i", 0.1692, 0.1821, 0.1693], ["C", "2i", 0.2265, 0.864, 0.4983], ["C", "2i", 0.2249, 0.6987, 0.124], ["C", "2i", 0.2793, 0.3652, 0.5084], ["C", "2i", 0.2873, 0.467, 0.2851], ["C", "2i", 0.4277, 0.7148, 0.0887], ["C", "2i", 0.44, 0.3935, 0.8488], ["C", "2i", 0.4905, 0.4827, 0.249], ["H", "2i", -0.0031, 0.5664, 0.2526], ["H", "2i", 0.1209, 0.7823, 0.0755], ["H", "2i", 0.2093, 0.4837, 0.5455], ["H", "2i", 0.24, 0.2526, 0.5754], ["H", "2i", 0.32, 0.1914, 0.1914], ["H", "2i", 0.2823, 0.3818, 0.8781], ["H", "2i", 0.3143, 0.8471, 0.3126], ["H", "2i", 0.439, 0.3738, 0.493], ["H", "2i", 0.4069, 0.604, 0.7037], ["H", "2i", 0.4738, 0.9559, 0.3867], ["H", "2i", 0.4838, 0.8113, 0.013], ["O", "2i", 0.1466, 0.1621, 0.0631], ["N", "2i", 0.0612, 0.7811, 0.4994], ["N", "2i", 0.2162, 0.3445, 0.389], ["N", "2i", 0.2875, 0.9169, 0.6], ["N", "2i", 0.3459, 0.8948, 0.3892], ["Cl", "2i", 0.2342, 0.9847, 0.8289]], "relaxed_in": "r²SCAN+rVV10", "starting_structure": "a measured one from the Crystallography Open Database"}, "values": {"sites": {"C1": {"Vzz_1e21_V_per_m2": -0.54, "asymmetry": 0.53}, "C2": {"Vzz_1e21_V_per_m2": 2.7, "asymmetry": 0.63}, "C3": {"Vzz_1e21_V_per_m2": -3.08, "asymmetry": 0.21}, "C4": {"Vzz_1e21_V_per_m2": 2.49, "asymmetry": 0.32}, "C5": {"Vzz_1e21_V_per_m2": 4.59, "asymmetry": 0.2}, "C6": {"Vzz_1e21_V_per_m2": 2.62, "asymmetry": 0.21}, "C7": {"Vzz_1e21_V_per_m2": 3.39, "asymmetry": 0.12}, "C8": {"Vzz_1e21_V_per_m2": 3.51, "asymmetry": 0.18}, "C9": {"Vzz_1e21_V_per_m2": -2.96, "asymmetry": 0.19}, "C10": {"Vzz_1e21_V_per_m2": 3.05, "asymmetry": 0.05}, "C11": {"Vzz_1e21_V_per_m2": 3.23, "asymmetry": 0.07}, "C12": {"Vzz_1e21_V_per_m2": 2.42, "asymmetry": 0.3}, "H1": {"Vzz_1e21_V_per_m2": 2.91, "asymmetry": 0.08, "isotope": "2H", "quadrupole_coupling_size_MHz": 0.201, "highest_NQR_line_MHz": 0.155}, "H2": {"Vzz_1e21_V_per_m2": 2.76, "asymmetry": 0.06, "isotope": "2H", "quadrupole_coupling_size_MHz": 0.191, "highest_NQR_line_MHz": 0.146}, "H3": {"Vzz_1e21_V_per_m2": 2.74, "asymmetry": 0.06, "isotope": "2H", "quadrupole_coupling_size_MHz": 0.189, "highest_NQR_line_MHz": 0.145}, "H4": {"Vzz_1e21_V_per_m2": 2.79, "asymmetry": 0.08, "isotope": "2H", "quadrupole_coupling_size_MHz": 0.193, "highest_NQR_line_MHz": 0.148}, "H5": {"Vzz_1e21_V_per_m2": 2.43, "asymmetry": 0.06, "isotope": "2H", "quadrupole_coupling_size_MHz": 0.168, "highest_NQR_line_MHz": 0.129}, "H6": {"Vzz_1e21_V_per_m2": 2.87, "asymmetry": 0.05, "isotope": "2H", "quadrupole_coupling_size_MHz": 0.198, "highest_NQR_line_MHz": 0.151}, "H7": {"Vzz_1e21_V_per_m2": 3.67, "asymmetry": 0.15, "isotope": "2H", "quadrupole_coupling_size_MHz": 0.254, "highest_NQR_line_MHz": 0.2}, "H8": {"Vzz_1e21_V_per_m2": 2.83, "asymmetry": 0.07, "isotope": "2H", "quadrupole_coupling_size_MHz": 0.196, "highest_NQR_line_MHz": 0.15}, "H9": {"Vzz_1e21_V_per_m2": 2.9, "asymmetry": 0.06, "isotope": "2H", "quadrupole_coupling_size_MHz": 0.201, "highest_NQR_line_MHz": 0.154}, "H10": {"Vzz_1e21_V_per_m2": 3.05, "asymmetry": 0.19, "isotope": "2H", "quadrupole_coupling_size_MHz": 0.21, "highest_NQR_line_MHz": 0.168}, "H11": {"Vzz_1e21_V_per_m2": 2.91, "asymmetry": 0.04, "isotope": "2H", "quadrupole_coupling_size_MHz": 0.201, "highest_NQR_line_MHz": 0.153}, "O": {"Vzz_1e21_V_per_m2": -18.3, "asymmetry": 0.3, "isotope": "17O", "quadrupole_coupling_size_MHz": 11.3, "highest_NQR_line_MHz": 3.33}, "N1": {"Vzz_1e21_V_per_m2": -7.36, "asymmetry": 0.5, "isotope": "14N", "quadrupole_coupling_size_MHz": 3.64, "highest_NQR_line_MHz": 3.18}, "N2": {"Vzz_1e21_V_per_m2": -9.75, "asymmetry": 0.03, "isotope": "14N", "quadrupole_coupling_size_MHz": 4.82, "highest_NQR_line_MHz": 3.65}, "N3": {"Vzz_1e21_V_per_m2": -6.49, "asymmetry": 0.62, "isotope": "14N", "quadrupole_coupling_size_MHz": 3.21, "highest_NQR_line_MHz": 2.91}, "N4": {"Vzz_1e21_V_per_m2": -7.16, "asymmetry": 0.34, "isotope": "14N", "quadrupole_coupling_size_MHz": 3.54, "highest_NQR_line_MHz": 2.96}, "Cl": {"Vzz_1e21_V_per_m2": 35.0, "asymmetry": 0.3, "Vzz_axis": "towards a neighbouring C", "isotope": "35Cl", "quadrupole_coupling_size_MHz": 69.1, "highest_NQR_line_MHz": 35.1}}}, "ground_state": {"method": "r²SCAN+rVV10", "program": "dft", "energy_above_hull_meV_per_atom": 256, "magnetic_order": "none"}, "notes_on_the_results": {"notes": ["By Löwdin's projections, Cl's p orbital along the axis of Vzz holds 1.25 electrons, and the two across it 1.91 each on average. These counts move charge from anions to cations, so they compare only between sites with like neighbours, and to about 0.03 electron. In our tests such counts followed large changes of a gradient, but not always those of about 10%."]}, "run_times": {"this_property": ["r²SCAN+rVV10 single point with electric field gradients (58 atoms, 84 k-points): 26 s on 16 vCPUs (AMD EPYC).", "r²SCAN+rVV10 single point (58 atoms, 84 k-points): 45 s on 16 vCPUs (Intel Xeon).", "Together these used 19 vCPU-minutes."]}}